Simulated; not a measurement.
{"series": "Non-metal atoms through monolayer 1H-MoS₂ with one S vacancy in the upper face", "what_changes": "the atom", "about": "These values are gathered from the members' own records, and the series may have further members that aren't given here. A pair of members is compared in the methods that have both. The methods disagree on it if two put it in opposite orders, each by more than any stated margin, and it's otherwise too close to tell if one is within that margin. Signs are counted likewise. A percentage is null where the mean size is within the margin. Agreement between methods doesn't show that they're right.", "quantities": [{"quantity": "the barrier for one neutral atom to pass through, from where it lands on the upper face (0 where it falls into the opening; a low one can hide a deep trap, as it leaves out the energy to get away), in eV", "methods_and_checks": ["Plane-wave PAW DFT in VASP 6.6.1, on a neutral, free-standing sheet. r²SCAN+rVV10 (in TaS₂ and NbS₂, rev-vdW-DF2) relaxed the minima and paths, which the learned potential PET-MAD-S 1.6 proposed, and the other functionals are single points at its structures. Energies are static, with no zero-point terms. This kind missed its only measured barrier: r²SCAN+rVV10 gives 4.2 eV for H through flat graphene, four times the 1.0 eV that one lab infers for it (Sun et al., arXiv:1912.09220), perhaps of another process. H's binding to graphene is within 3% of a value inferred from its lifetime on graphite, and Si's bond in graphene's vacancy within 4% of its imaged length. Six of seven observed sites or moments are right. The exception is H on h-BN, which is seen on B in a thin film, and here rests unbonded. Nothing is checked for the chalcogenides, or for a barrier at a defect. The search can miss a lower path or minimum. Two random cases that were searched again, harder and from another seed, gave the same within 1 meV, which is too few to say how often. The cell's size is still untested for atoms. The other functionals are at the main one's lattice constant, so part of their spread is strain. In graphene and h-BN, RPBE gains about 0.8 eV for each Å by which the sheet's bonds lengthen in all, which can be most of a low barrier, and rev-vdW-DF2 a third of that. "], "members": [{"member": "H", "r²SCAN+rVV10": 2.09, "HSE06+D3(BJ)": 2.07, "rev-vdW-DF2": 2.03, "RPBE+D3(0)": 2.0}, {"member": "B", "note": "In r²SCAN+rVV10 the top lies 2.9 eV under the free atom, so the barrier and any rate are only those of moving between two bound sites, and not of getting free.", "r²SCAN+rVV10": 2.25, "HSE06+D3(BJ)": 2.01, "rev-vdW-DF2": 2.2, "RPBE+D3(0)": 2.22}, {"member": "C", "note": "In r²SCAN+rVV10 the top lies 2.4 eV under the free atom, so the barrier and any rate are only those of moving between two bound sites, and not of getting free. 1 of the proposed minima didn't relax in DFT, and could be lower.", "r²SCAN+rVV10": 4.42, "HSE06+D3(BJ)": 4.21, "rev-vdW-DF2": 4.32, "RPBE+D3(0)": 4.37}, {"member": "N", "note": "There is no barrier to give, as no path gave a reliable top. The roughly relaxed images of a path with no reliable top rise to about 5.4 eV over the upper landing, in r²SCAN+rVV10 on the quicker settings, though they may have skipped a higher point, or lie over a lower way."}, {"member": "O", "note": "In r²SCAN+rVV10 the cell's moment is 0 μB at the upper landing and 2 at the top, so the barrier assumes that the spin changes freely on the way. At the top of the path the guest has pulled one of the sheet's atoms from its place.", "r²SCAN+rVV10": 6.38, "HSE06+D3(BJ)": 6.39, "rev-vdW-DF2": 6.18, "RPBE+D3(0)": 6.14}, {"member": "F", "note": "In r²SCAN+rVV10 the top lies 1.5 eV over the free atom, so a landed atom leaves the sheet more easily than it passes, unless leaving has as high a barrier, which wasn't calculated.", "r²SCAN+rVV10": 5.96, "HSE06+D3(BJ)": 6.01, "rev-vdW-DF2": 5.7, "RPBE+D3(0)": 5.83}, {"member": "P", "note": "In r²SCAN+rVV10 the top lies 0.5 eV over the free atom, so a landed atom leaves the sheet more easily than it passes, unless leaving has as high a barrier, which wasn't calculated. In r²SCAN+rVV10 the cell's moment is 1 μB at the upper landing and 3 at the top, so the barrier assumes that the spin changes freely on the way.", "r²SCAN+rVV10": 4.97, "HSE06+D3(BJ)": 5.2, "rev-vdW-DF2": 4.81, "RPBE+D3(0)": 4.73}, {"member": "S", "note": "In r²SCAN+rVV10 the top lies 0.8 eV over the free atom, so a landed atom leaves the sheet more easily than it passes, unless leaving has as high a barrier, which wasn't calculated. The guest is one of the sheet's own elements, so it can fill an empty site, or change places with one of the sheet's atoms. Only its own passage was searched, and such an exchange may be far easier, so no rate is given. At the top of the path the guest has pulled one of the sheet's atoms from its place.", "r²SCAN+rVV10": 6.78, "HSE06+D3(BJ)": 6.72, "rev-vdW-DF2": 6.68, "RPBE+D3(0)": 6.51}, {"member": "Cl", "note": "In r²SCAN+rVV10 the top lies 3.4 eV over the free atom, so a landed atom leaves the sheet more easily than it passes, unless leaving has as high a barrier, which wasn't calculated. At the top of the path the guest has pulled one of the sheet's atoms from its place.", "r²SCAN+rVV10": 6.65, "HSE06+D3(BJ)": 6.43, "rev-vdW-DF2": 6.46, "RPBE+D3(0)": 6.47}, {"member": "Se", "note": "In r²SCAN+rVV10 the top lies 2.4 eV over the free atom, so a landed atom leaves the sheet more easily than it passes, unless leaving has as high a barrier, which wasn't calculated. At the top of the path the guest has pulled one of the sheet's atoms from its place.", "r²SCAN+rVV10": 7.67, "HSE06+D3(BJ)": 7.62, "rev-vdW-DF2": 7.53, "RPBE+D3(0)": 7.39}, {"member": "Br", "note": "In r²SCAN+rVV10 the top lies 5.5 eV over the free atom, so a landed atom leaves the sheet more easily than it passes, unless leaving has as high a barrier, which wasn't calculated.", "r²SCAN+rVV10": 8.19, "HSE06+D3(BJ)": 8.15, "rev-vdW-DF2": 7.74, "RPBE+D3(0)": 7.94}], "agreement": {"margin": 0.1, "all methods": {"on_each_member's_sign": {"agree": 10, "disagree": 0}, "on_each_pair's_order": {"agree": 42, "disagree": 0, "too_close_to_tell": 3}}, "HSE06+D3(BJ) against r²SCAN+rVV10": {"on_each_member's_sign": {"agree": 10, "disagree": 0}, "on_each_pair's_order": {"agree": 43, "disagree": 0, "too_close_to_tell": 2}, "mean_difference": -0.055, "mean_absolute_difference_as_percent_of_the_mean_size": 2.0, "mean_absolute_difference_in_changes_between_members_as_percent_of_their_mean_size": 6.7}, "rev-vdW-DF2 against r²SCAN+rVV10": {"on_each_member's_sign": {"agree": 10, "disagree": 0}, "on_each_pair's_order": {"agree": 45, "disagree": 0}, "mean_difference": -0.171, "mean_absolute_difference_as_percent_of_the_mean_size": 3.1, "mean_absolute_difference_in_changes_between_members_as_percent_of_their_mean_size": 5.3}, "RPBE+D3(0) against r²SCAN+rVV10": {"on_each_member's_sign": {"agree": 10, "disagree": 0}, "on_each_pair's_order": {"agree": 44, "disagree": 0, "too_close_to_tell": 1}, "mean_difference": -0.176, "mean_absolute_difference_as_percent_of_the_mean_size": 3.2, "mean_absolute_difference_in_changes_between_members_as_percent_of_their_mean_size": 4.5}}}, {"quantity": "the atom's binding energy in the deepest minimum that was found at the opening with the sheet's atoms in their places, from the free atom (positive where it binds), in eV", "methods_and_checks": ["Plane-wave PAW DFT in VASP 6.6.1, on a neutral, free-standing sheet. r²SCAN+rVV10 (in TaS₂ and NbS₂, rev-vdW-DF2) relaxed the minima and paths, which the learned potential PET-MAD-S 1.6 proposed, and the other functionals are single points at its structures. Energies are static, with no zero-point terms. This kind missed its only measured barrier: r²SCAN+rVV10 gives 4.2 eV for H through flat graphene, four times the 1.0 eV that one lab infers for it (Sun et al., arXiv:1912.09220), perhaps of another process. H's binding to graphene is within 3% of a value inferred from its lifetime on graphite, and Si's bond in graphene's vacancy within 4% of its imaged length. Six of seven observed sites or moments are right. The exception is H on h-BN, which is seen on B in a thin film, and here rests unbonded. Nothing is checked for the chalcogenides, or for a barrier at a defect. The search can miss a lower path or minimum. Two random cases that were searched again, harder and from another seed, gave the same within 1 meV, which is too few to say how often. The cell's size is still untested for atoms. The other functionals are at the main one's lattice constant, so part of their spread is strain. In graphene and h-BN, RPBE gains about 0.8 eV for each Å by which the sheet's bonds lengthen in all, which can be most of a low barrier, and rev-vdW-DF2 a third of that. "], "members": [{"member": "H", "r²SCAN+rVV10": 2.68, "HSE06+D3(BJ)": 2.78, "rev-vdW-DF2": 2.65, "RPBE+D3(0)": 2.5}, {"member": "B", "r²SCAN+rVV10": 5.14, "HSE06+D3(BJ)": 5.49, "rev-vdW-DF2": 5.05, "RPBE+D3(0)": 4.91}, {"member": "C", "note": "1 of the proposed minima didn't relax in DFT, and could be lower.", "r²SCAN+rVV10": 6.79, "HSE06+D3(BJ)": 7.0, "rev-vdW-DF2": 6.95, "RPBE+D3(0)": 6.62}, {"member": "N", "r²SCAN+rVV10": 5.86, "HSE06+D3(BJ)": 5.82, "rev-vdW-DF2": 6.19, "RPBE+D3(0)": 5.79}, {"member": "O", "note": "At the top of the path the guest has pulled one of the sheet's atoms from its place.", "r²SCAN+rVV10": 7.11, "HSE06+D3(BJ)": 6.82, "rev-vdW-DF2": 7.29, "RPBE+D3(0)": 6.7}, {"member": "F", "r²SCAN+rVV10": 4.46, "HSE06+D3(BJ)": 4.27, "rev-vdW-DF2": 4.44, "RPBE+D3(0)": 3.97}, {"member": "P", "r²SCAN+rVV10": 4.46, "HSE06+D3(BJ)": 5.0, "rev-vdW-DF2": 4.57, "RPBE+D3(0)": 4.25}, {"member": "S", "note": "At the top of the path the guest has pulled one of the sheet's atoms from its place.", "r²SCAN+rVV10": 6.02, "HSE06+D3(BJ)": 6.46, "rev-vdW-DF2": 6.07, "RPBE+D3(0)": 5.67}, {"member": "Cl", "note": "At the top of the path the guest has pulled one of the sheet's atoms from its place.", "r²SCAN+rVV10": 3.24, "HSE06+D3(BJ)": 3.55, "rev-vdW-DF2": 3.17, "RPBE+D3(0)": 2.83}, {"member": "Se", "note": "At the top of the path the guest has pulled one of the sheet's atoms from its place.", "r²SCAN+rVV10": 5.29, "HSE06+D3(BJ)": 5.85, "rev-vdW-DF2": 5.35, "RPBE+D3(0)": 4.93}, {"member": "Br", "r²SCAN+rVV10": 2.7, "HSE06+D3(BJ)": 3.15, "rev-vdW-DF2": 2.64, "RPBE+D3(0)": 2.34}], "agreement": {"margin": 0.1, "all methods": {"on_each_member's_sign": {"agree": 11, "disagree": 0}, "on_each_pair's_order": {"agree": 49, "disagree": 3, "too_close_to_tell": 3}}, "HSE06+D3(BJ) against r²SCAN+rVV10": {"on_each_member's_sign": {"agree": 11, "disagree": 0}, "on_each_pair's_order": {"agree": 51, "disagree": 1, "too_close_to_tell": 3}, "mean_difference": 0.222, "mean_absolute_difference_as_percent_of_the_mean_size": 6.5, "mean_absolute_difference_in_changes_between_members_as_percent_of_their_mean_size": 18.7}, "rev-vdW-DF2 against r²SCAN+rVV10": {"on_each_member's_sign": {"agree": 11, "disagree": 0}, "on_each_pair's_order": {"agree": 52, "disagree": 1, "too_close_to_tell": 2}, "mean_difference": 0.0564, "mean_absolute_difference_as_percent_of_the_mean_size": 2.2, "mean_absolute_difference_in_changes_between_members_as_percent_of_their_mean_size": 8.2}, "RPBE+D3(0) against r²SCAN+rVV10": {"on_each_member's_sign": {"agree": 11, "disagree": 0}, "on_each_pair's_order": {"agree": 50, "disagree": 1, "too_close_to_tell": 4}, "mean_difference": -0.295, "mean_absolute_difference_as_percent_of_the_mean_size": 6.0, "mean_absolute_difference_in_changes_between_members_as_percent_of_their_mean_size": 8.3}}}]}